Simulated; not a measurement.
{"formula": "SrTa2O6", "space_group": "C2/m", "property": "orbital make-up of the electronic states", "method": {"name": "r²SCAN, with Löwdin's projections of the states", "program": "our DFT code", "known_error": "In our tests on 61 crystals, our DFT code and VASP agreed within 0.05 eV on a centre and 1 point on a share nine times in ten, but another choice of orbitals often changes a share by 10 to 60% of itself, and typically moves a centre by 0.1 eV, or by 0.3 for an early metal's d and 0.7 for a metal's p."}, "notes": ["Our DFT code projects the states on free atoms' orbitals, made orthogonal by Löwdin's method, and our own script averages over energy, so counts and shares are approximate.", "A shell's centre is the mean energy of the middle 80% of its filled states, over all its element's atoms, and its marks are the means around their 10% and 90% points. Its count includes its share of the bonds, so a formally empty shell has one too.", "What a shell has below the lowest energy that is counted, as in the 2s bands of N, O and F, is left out, so its count can be short.", "Energies are from the valence-band top, and states are counted down to −12 eV. A shell may have gaps between its marks, so its centre is a mean and needn't be a level. Weight in a distant band can pull a mark far out, and the centre too.", "The shares of the highest filled and the lowest empty state are means over any states that are degenerate with them. Those within 0.3 eV can differ, since a flatter band nearby can outweigh that state.", "The rest of the states lies in shells that aren't named, such as most elements' outer s, or in no orbital, as between the atoms. Most metals' empty p shells aren't projected on, so their neighbours' counts and shares take in part of that weight.", "The empty d shell of Sr is projected on for the shares, and not for the counts.", "The d shell of Sr is wide enough to take in part of the neighbours' states, so its weight in the filled states can be too high.", "These states are calculated without spin–orbit coupling, which would split Ta 5d.", "The remaining notes are on the crystal's structure and ground state.", "In a wide-gap oxide of Ti, V, Nb, Ta, Mo or W, the gap in r²SCAN is typically 0 to 15% below the measured edge of absorption, by our tests."], "structure": {"cell": {"a": 9.982, "b": 3.864, "c": 7.558, "beta": 114.86}, "sites": [["Sr", "2a", 0, 0, 0], ["Ta", "4i", 0.1762, 0, 0.6171], ["O", "4i", 0.0129, 0, 0.6752], ["O", "4i", 0.3005, 0, 0.4363], ["O", "4i", 0.3258, 0, 0.8604]], "relaxed_in": "r²SCAN", "starting_structure": "a calculated one from the Alexandria database"}, "values": {"filled_shells": {"Ta 5d": {"electrons_per_atom": 2.4, "centre_eV": -3.18, "lower_mark_eV": -4.8, "upper_mark_eV": -1.4}, "O 2p": {"electrons_per_atom": 4.9, "centre_eV": -1.91, "lower_mark_eV": -4.3, "upper_mark_eV": -0.4}}, "shares_within_0.3_eV_of_the_valence_band_top_percent": {"O 2p": 96, "Sr 4d": 1, "Ta 5d": 1, "the rest": 2}, "shares_within_0.3_eV_of_the_conduction_band_bottom_percent": {"Ta 5d": 80, "O 2p": 14, "Sr 4d": 2, "the rest": 4}, "shares_of_the_highest_filled_state_percent": {"O 2p": 98, "the rest": 2}, "shares_of_the_lowest_empty_state_percent": {"Ta 5d": 84, "O 2p": 11, "Sr 4d": 3, "the rest": 1}}, "ground_state": {"method": "r²SCAN", "program": "our DFT code", "energy_above_hull_meV_per_atom": 54, "magnetic_order": "none"}, "notes_on_the_results": {"notes": ["The remaining notes are on the crystal's structure and ground state.", "The crystal lies 54 meV per atom above another structure of this formula, a measured one (COD 1534928) in space group Pnma."]}, "run_times": {"this_property": ["Our DFT code, r²SCAN single point with density of states, 2 runs (9 atoms, 8×8×8 k-mesh, 16×16×16 k-mesh for the density of states): 30 to 57 s each on 16 vCPUs.", "Of these, the runs added for the analysis of the shells (methods run: r²SCAN) used 15 vCPU-minutes.", "Of these, the runs added for the analysis of the band edges (methods run: r²SCAN) used 8.0 vCPU-minutes.", "A calculation may also rest on runs that weren't added for it."]}}